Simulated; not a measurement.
{"formula": "Fe7Zn", "space_group": "Fm-3m", "property": "orbital make-up of the electronic states", "method": {"name": "r²SCAN, with Löwdin's projections of the states", "program": "our DFT code", "known_error": "In our tests on 61 crystals, our DFT code and VASP agreed within 0.05 eV on a centre and 1 point on a share nine times in ten, but another choice of orbitals often changes a share by 10 to 60% of itself, and typically moves a centre by 0.1 eV, or by 0.3 for an early metal's d and 0.7 for a metal's p."}, "notes": ["Our DFT code projects the states on free atoms' orbitals, made orthogonal by Löwdin's method, and our own script averages over energy, so counts and shares are approximate.", "A shell's centre is the mean energy of the middle 80% of its filled states, over all its element's atoms, and its marks are the means around their 10% and 90% points. Its count includes its share of the bonds, so a formally empty shell has one too.", "In our tests against measurement (in arXiv:1505.05245 and arXiv:2007.11150), r²SCAN put the d states of Zn and Cd 1.6 to 3.2 eV too high.", "Energies are from the Fermi level, and states are counted down to −12 eV, or −17 for Zn 3d. A shell may have gaps between its marks, so its centre is a mean and needn't be a level. Weight in a distant band can pull a mark far out, and the centre too.", "Densities of states are of both spins, and are converged to about 5%, except beside narrow peaks and in dips. Those at the Fermi level are averaged over about 0.1 eV, so beside a steep edge they take in its tail.", "The rest of the states lies in shells that aren't named, such as most elements' outer s, or in no orbital, as between the atoms. Most metals' empty p shells aren't projected on, so their neighbours' counts and shares take in part of that weight.", "The remaining notes are on the crystal's structure and ground state.", "r²SCAN puts the magnetic metals Cr, Fe and Co too low in energy beside many of their compounds, so one that has been made can seem unstable, most of all where that element is among its competing phases.", "r²SCAN can give a metal moments that are too large, or that the real one lacks, and can choose the wrong order."], "caution": "The crystal's structure or ground state is in some doubt; see the notes after the results.", "structure": {"cell": {"a": 7.299}, "sites": [["Fe", "4a", 0, 0, 0], ["Fe", "24d", 0, 0.25, 0.25], ["Zn", "4b", 0.5, 0.5, 0.5]], "relaxed_in": "r²SCAN", "starting_structure": "a calculated one from the Alexandria database"}, "values": {"filled_shells": {"Fe 3d": {"electrons_per_atom": 6.8, "centre_eV": -2.67, "lower_mark_eV": -4.7, "upper_mark_eV": -0.9}, "Zn 3d": {"electrons_per_atom": 9.9, "centre_eV": -7.5, "lower_mark_eV": -7.6, "upper_mark_eV": -7.0}}, "states_at_the_fermi_level_per_eV_per_atom": 0.54, "mean_states_per_eV_per_atom_in_ranges_from_the_fermi_level": {"−1.5 to 0 eV": 0.99, "−0.3 to 0 eV": 0.77, "0 to 0.3 eV": 0.62, "0 to 1.5 eV": 0.69}, "shares_at_the_fermi_level_percent": {"Fe 3d": 79, "the rest": 20}, "states_at_the_fermi_level_per_eV_per_atom_of_its_element": {"Fe 3d": 0.49, "Zn 3d": 0.009}}, "ground_state": {"method": "r²SCAN", "program": "our DFT code", "energy_above_hull_meV_per_atom": 65, "magnetic_order": "ferromagnetic"}, "notes_on_the_results": {"notes": ["Within 1.5 eV of the Fermi level the density of states, per eV and atom and averaged over about 0.1 eV, is highest (1.85) at −1.45 eV. Within 1.5 eV of the Fermi level it is lowest (0.51) at +0.05 eV.", "The remaining notes are on the crystal's structure and ground state.", "Another structure of this formula, one from Alexandria in space group I4/mmm, lies 47 meV per atom below the crystal."]}, "run_times": {"this_property": ["Our DFT code, r²SCAN single point with density of states (8 atoms, 9×9×9 k-mesh, 16×16×16 k-mesh for the density of states, spin-polarised): 18 s on 16 vCPUs (Intel Xeon)."]}}